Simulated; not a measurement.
{"formula": "Sr17Ta10S42", "space_group": "P1", "property": "band gap", "method": {"name": "HSE06, without phonons or spin–orbit coupling, but for the values that name the coupling", "program": "dft", "known_error": "In our tests on 150 semiconductors to which it gave 1 to 4 eV, HSE06 missed the measured gap by 0.3 eV on average, and was up to about 1 eV too narrow in ionic ones."}, "notes": ["Whether the gap is direct is left open, since the calculated cell is nearly 3 copies of a smaller one, whose bands it folds together.", "The change that spin–orbit coupling makes to the gap is from HSE06 made self-consistent with it.", "In our tests on 16 gaps under 4 eV, HSE06 with the coupling was 0.2 eV narrower than measured on average, and it can be 1 eV narrower in an ionic crystal."], "caution": "The crystal's structure or ground state is in some doubt; see the notes after the results.", "values": {"band_gap_eV": 2.68, "gap_type": null, "least_direct_gap_eV": null, "band_gap_with_spin_orbit_eV": 2.62}, "structure": {"cell": {"a": 12.15, "b": 12.211, "c": 12.19, "alpha": 96.24, "beta": 96.29, "gamma": 96.3}, "sites": [["Sr", "1a", 0, 0, 0], ["Sr", "1a", -0.0004, 0.1472, 0.3912], ["Sr", "1a", 0.0325, 0.6678, 0.8065], ["Sr", "1a", 0.2208, 0.6324, 0.1474], ["Sr", "1a", 0.2343, 0.7803, 0.5255], ["Sr", "1a", 0.3191, 0.4637, 0.7044], ["Sr", "1a", 0.3218, 0.3352, 0.3377], ["Sr", "1a", 0.3697, 0.0156, 0.1539], ["Sr", "1a", 0.5313, 0.4501, 0.0568], ["Sr", "1a", 0.5344, 0.0983, 0.8388], ["Sr", "1a", 0.5585, 0.966, 0.4731], ["Sr", "1a", 0.6568, 0.8088, 0.0425], ["Sr", "1a", 0.6701, 0.6832, 0.6856], ["Sr", "1a", 0.6832, 0.3239, 0.4737], ["Sr", "1a", 0.8537, 0.7736, 0.372], ["Sr", "1a", 0.8911, 0.4304, 0.1799], ["Sr", "1a", 0.903, 0.3027, 0.821], ["Ta", "1a", 0.1176, 0.8948, 0.2675], ["Ta", "1a", 0.1743, 0.2752, 0.9843], ["Ta", "1a", 0.2958, 0.0833, 0.4698], ["Ta", "1a", 0.3357, 0.773, 0.8271], ["Ta", "1a", 0.4965, 0.6135, 0.3268], ["Ta", "1a", 0.6178, 0.3962, 0.7715], ["Ta", "1a", 0.674, 0.1134, 0.1471], ["Ta", "1a", 0.8082, 0.5849, 0.959], ["Ta", "1a", 0.8375, 0.9521, 0.6503], ["Ta", "1a", 0.9941, 0.4512, 0.4861], ["S", "1a", 0.004, 0.2484, 0.0479], ["S", "1a", 0.071, 0.7131, 0.3112], ["S", "1a", 0.0779, 0.3857, 0.3385], ["S", "1a", 0.1146, 0.9682, 0.4746], ["S", "1a", 0.1212, 0.5705, 0.6052], ["S", "1a", 0.1462, 0.343, 0.8198], ["S", "1a", 0.1608, 0.85, 0.0857], ["S", "1a", 0.1893, 0.856, 0.7645], ["S", "1a", 0.1908, 0.1034, 0.2695], ["S", "1a", 0.2371, 0.1087, 0.9617], ["S", "1a", 0.2425, 0.2475, 0.5417], ["S", "1a", 0.2685, 0.6211, 0.9034], ["S", "1a", 0.2922, 0.4017, 0.1088], ["S", "1a", 0.3257, 0.8906, 0.3434], ["S", "1a", 0.3266, 0.5862, 0.3864], ["S", "1a", 0.3859, 0.0155, 0.6196], ["S", "1a", 0.4166, 0.7078, 0.6775], ["S", "1a", 0.4559, 0.8989, 0.9485], ["S", "1a", 0.4553, 0.3226, 0.8339], ["S", "1a", 0.4622, 0.1613, 0.3938], ["S", "1a", 0.4729, 0.6762, 0.1582], ["S", "1a", 0.5259, 0.1972, 0.0855], ["S", "1a", 0.5401, 0.4566, 0.608], ["S", "1a", 0.556, 0.4433, 0.3027], ["S", "1a", 0.6, 0.59, 0.8854], ["S", "1a", 0.6108, 0.9646, 0.2301], ["S", "1a", 0.6222, 0.7341, 0.4459], ["S", "1a", 0.6652, 0.9299, 0.7092], ["S", "1a", 0.6734, 0.2312, 0.6936], ["S", "1a", 0.733, 0.3788, 0.9629], ["S", "1a", 0.7484, 0.0477, 0.9941], ["S", "1a", 0.7638, 0.624, 0.1426], ["S", "1a", 0.7932, 0.2327, 0.2745], ["S", "1a", 0.8109, 0.5091, 0.7535], ["S", "1a", 0.8088, 0.011, 0.4791], ["S", "1a", 0.8422, 0.5265, 0.4177], ["S", "1a", 0.8482, 0.768, 0.916], ["S", "1a", 0.8972, 0.781, 0.6241], ["S", "1a", 0.9278, 0.3048, 0.5686], ["S", "1a", 0.9348, 0.9367, 0.2211], ["S", "1a", 0.9611, 0.0691, 0.7696], ["S", "1a", 0.9914, 0.5457, 1.0024]], "relaxed_in": "r²SCAN+rVV10", "starting_structure": "a calculated one from the Materials Project"}, "ground_state": {"method": "r²SCAN+rVV10", "program": "dft", "energy_above_hull_meV_per_atom": 0, "band_gap_eV": 2.06, "band_gap_with_spin_orbit_eV": 2.0, "magnetic_order": "none"}, "notes_on_the_results": {"notes": ["The remaining notes are on the crystal's structure and ground state.", "Learned potentials relaxed some other structures of this formula and put them higher, and DFT didn't calculate them, so one may still be lower."]}, "run_times": {"this_property": ["HSE06 single point with band energies, 2 runs (69 atoms, 2 k-points): 1.7 min (bands at 7 k-points) and 2.3 min (bands at 2 k-points) on 32 vCPUs.", "HSE06+SOC single point with band energies (69 atoms, 2 k-points, bands at 2 k-points): 23 min on 32 vCPUs (Intel Xeon).", "Together these used 15 vCPU-hours."]}}